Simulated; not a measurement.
{"step": "AlH2(acac)* → AlH2* + acac*", "abbreviations": {"acac": "acetylacetonate, C5H7O2"}, "face": "Al₃Sc(111)", "about": "Part of a network of reactions for the thermal atomic layer deposition of Al3Sc on itself. The slab was cut from the crystal at rev-vdW-DF2's lattice (a = 4.094 Å), and is 7.3 Å thick, with its lowest 50% of atoms held and Al and Sc outermost. In rev-vdW-DF2 it had the lowest surface energy of 9 endings of 5 low-index faces that aren't polar, each in its smallest cell, at chemical potentials midway between those of the film's equilibria with its two neighbouring solids. In rev-vdW-DF2's tests of this slab with Cl, CO and an adatom, a finer k-mesh than the energies' moved an energy of adsorption by up to 0.03 eV (2.3%), a wider cell (where the site was the same) by 0.04 eV (2.8%), and more held layers by 0.11 eV (7.6%), where the percentages are of those energies' mean size.", "method": "Plane-wave PAW DFT in our DFT code. rev-vdW-DF2 made the structures and vibrations, from starts that learned potentials proposed, and r²SCAN+rVV10, optB88-vdW and RPBE are single points on those structures. optB88-vdW is close kin to rev-vdW-DF2, so their agreement shows little, and RPBE has no dispersion, so it binds large fragments too weakly. A star marks what is adsorbed. Each fragment is alone in its cell on a clean face, where a film that grows is crowded and rough. Energies are electronic, with no zero-point energy unless they say so. The slab is Al48Sc16, with its lowest 32 atoms held, in a cell of 1.16 nm² by 25 Å, with a dipole correction. Its k-mesh is 2×2 shifted for structures and 3×3 shifted for energies, which are extrapolated from a Gaussian smearing of 0.2 eV. Each energy had a search for lower electronic states. rev-vdW-DF2's also tested for a magnet, and the other methods have spin only where it found one. Wavenumbers are with the slab held still, so by the reduced mass the stretch of a bond to one of its atoms is too low, by up to about half where that atom is much the lighter. Reactants and products are each at their lowest found, and apart, from runs that aren't among those timed here. Free molecules and solids were relaxed in rev-vdW-DF2 too, in cells and meshes of their own, and each method has one cutoff for them and the slab. Atoms count as bonded within 1.22 times the sum of their covalent radii plus 0.1 Å, and hollows of different stacking aren't told apart.", "search": "The learned potential PET-MAD began 32 scans, and refined the lowest, which it also tried at 24 other places. Another learned potential climbed from 32 copies of the lowest tops. DFT tried 2 of the lowest paths, and a lower one may exist. Moves between sites and conformers are taken to be faster than the step. One calculator jumped between all these structures, which is the likely cause of any warning on its trajectory's energy.", "known_errors": ["Against 15 barriers of small molecules on Ru, Rh, Ir and NiAl, derived from measurements (three are those of functionals that match molecular beams, one of them RPBE), the mean absolute error was 0.41 eV (46% of the mean size) in rev-vdW-DF2, 0.50 (55%) in r²SCAN+rVV10, 0.35 (39%) in optB88-vdW and 0.16 (18%) in RPBE. On average rev-vdW-DF2 put the 7 from the gas 0.56 eV (77%) too low, the 5 splittings on the surface 0.29 eV (31%) too low and the 3 recombinations 0.28 eV (22%) too high. In rev-vdW-DF2, 29 differences between them of over 0.2 eV (0.87 on average) were 58% off, and 86% had the right sign. So rev-vdW-DF2 missed our pass mark (0.2 eV and 25%, with differences under 50% off and 85% right in sign). RPBE met it. Trends between faces are barely tested. No measured case had a halogen, a precursor or a large ligand, or was on Mo or a silicide.", "In all 26 whole reactions that were checked against tabulated enthalpies (of metal halides, carbonyls and RuO₄), all four methods put the way from the gaseous precursor to the film too far uphill, by a mean 1.6 to 1.9 eV a molecule (47% to 57% of the mean size). Their spread doesn't show this error, and how it's shared among the steps is unknown.", "A random 162 steps were searched again on PET-MAD alone, about three times as hard and from another seed. In rev-vdW-DF2 its top was over 0.1 eV lower (about 14% of a typical barrier) in 24, and that much higher in 11. Only 10 of the lower ones were converged saddles that lead to the products, and those were at most 0.5 eV lower.", "As a test of the program alone, VASP made r²SCAN+rVV10 single points on the same structures for 1099 steps of smaller fragments without spin. Its barriers differed from our DFT code's by a mean 0.004 eV (0.6% of their mean size), and by at most 0.03."], "outcome": "The top is a saddle that was converged on DFT's forces, with a negative curvature along its mode. DFT relaxations from its two sides gave the structures before and after it. Those could stop at 0.05 eV/Å, so either may be a shelf and no true minimum.", "top_above_the_reactants_eV": {"rev-vdW-DF2": 0.31, "r²SCAN+rVV10": 0.35, "optB88-vdW": 0.33, "RPBE": 0.29, "range": "0.06 eV, 19% of their mean size (0.04 eV without RPBE)"}, "top_above_the_free_molecule_eV": {"rev-vdW-DF2": -1.46, "r²SCAN+rVV10": -1.53, "optB88-vdW": -1.51, "RPBE": 0.4, "range": "1.93 eV, 158% of their mean size (0.07 eV without RPBE)", "signs": "differ, but only by RPBE's"}, "reaction_energy_eV": {"rev-vdW-DF2": -0.05, "r²SCAN+rVV10": 0.0, "optB88-vdW": -0.01, "RPBE": -0.49, "range": "0.49 eV, 356% of their mean size (0.05 eV without RPBE)", "signs": "too near zero to tell"}, "rates": {"about": "By transition-state theory, at kT/h over the highest in free energy of the top and the two sides, with no tunnelling, diffusion or count of equivalent paths. Where two fragments meet, a constant is per site, and is to be multiplied by both coverages. The adsorbate's atoms vibrate harmonically on a rigid slab, with imaginary modes and those under 50 cm⁻¹ raised to that, which understates the entropy of what is loosely bound.", "°C": [200, 300, 400], "forward": {"rev-vdW-DF2_zero_point_change_to_the_top_eV": -0.05, "rev-vdW-DF2_prefactor_over_the_top_at_300_°C_per_s": "9.9e+12", "log10_rate_constant_per_s": {"rev-vdW-DF2": [10.2, 10.7, 11.1], "r²SCAN+rVV10": [9.8, 10.4, 10.8], "optB88-vdW": [9.9, 10.5, 10.9], "RPBE": [10.4, 10.9, 11.2], "range": [0.6, 0.5, 0.4], "range_without_RPBE": [0.4, 0.3, 0.3]}}, "backward": {"rev-vdW-DF2_zero_point_change_to_the_top_eV": -0.04, "rev-vdW-DF2_prefactor_over_the_top_at_300_°C_per_s": "5.9e+11", "log10_rate_constant_per_s": {"rev-vdW-DF2": [8.4, 9.0, 9.4], "r²SCAN+rVV10": [8.5, 9.1, 9.5], "optB88-vdW": [8.5, 9.1, 9.5], "RPBE": [3.8, 5.2, 6.2], "range": [4.7, 3.9, 3.3], "range_without_RPBE": [0.1, 0.1, 0.1]}}, "from_the_gas": {"about": "Of an ideal gas that is trapped at every collision, and then either leaves or takes this step, on 15 sites a nm².", "collisions_per_site_and_s_at_10_Pa": [7100.0, 6500.0, 6000.0], "log10_chance_per_collision": {"rev-vdW-DF2": [0.0, 0.0, 0.0], "r²SCAN+rVV10": [0.0, 0.0, 0.0], "optB88-vdW": [0.0, 0.0, 0.0], "RPBE": [-10.4, -9.7, -9.1], "range": [10.4, 9.7, 9.1], "range_without_RPBE": [0.0, 0.0, 0.0]}}}, "in_rev-vdW-DF2": {"apart": {"AlH2(acac)*": "Al to 2 Al and 1 Sc; O to 1 Al (×2); C to 1 Al; C to 1 Al and 1 Sc; C to 1 Sc; H to 1 Sc (×2)", "AlH2*": "Al to 2 Al and 1 Sc; H to 1 Sc", "acac*": "O to 1 Al and 1 Sc (×2)"}, "along_the_path": {"before": {"eV_against_the_top_on_the_structures_mesh": -0.18, "parting_Al1–O7_Å": 1.86, "bonded": "Al to 2 Al and 1 Sc; C to 1 Sc; H to 1 Sc (×2); C to 1 Al and 1 Sc; O to 1 Al; O to 2 Al and 1 Sc"}, "top": {"eV_against_the_top_on_the_structures_mesh": 0.0, "parting_Al1–O7_Å": 2.36, "bonded": "Al to 2 Al and 1 Sc; C to 1 Sc; H to 1 Sc (×2); C to 1 Al and 1 Sc; O to 1 Al and 1 Sc; O to 2 Al and 1 Sc"}, "after": {"eV_against_the_top_on_the_structures_mesh": -0.23, "parting_Al1–O7_Å": 4.39, "bonded": "Al to 2 Al and 1 Sc; C to 1 Sc; H to 1 Sc (×2); C to 1 Al and 1 Sc; O to 1 Al and 1 Sc; O to 2 Al and 1 Sc"}}, "at_the_top": {"bonds_to_the_slab_Å": {"Al1–Al(s)": [2.68, 2.71], "Al1–Sc(s)": [2.8], "C2–Sc(s)": [2.7], "H4–Sc(s)": [2.2], "C6–Al(s)": [2.26], "C6–Sc(s)": [2.46], "O7–Al(s)": [1.9], "O7–Sc(s)": [2.31], "O15–Al(s)": [2.01, 2.12], "O15–Sc(s)": [2.17], "H16–Sc(s)": [2.05]}, "own_bonds_Å": {"C2–C6": 1.53, "Al1–O7": 2.36, "C6–O7": 1.5, "C6–C8": 1.49, "C8–C10": 1.34, "C10–C11": 1.49, "C10–O15": 1.39, "Al1–H16": 1.69, "Al1–H17": 1.59}, "bader_charge_e": -2.56, "bader_charges_e": {"Al1": 1.38, "C2": -0.02, "C6": -0.17, "O7": -1.35, "C8": -0.02, "C10": 0.42, "C11": 0.03, "O15": -1.47}, "work_function_eV": {"clean": 4.43, "with_it": 3.88}, "d_band_centre_of_the_bonded_atoms_when_clean_eV": 1.95, "largest_move_of_a_slab_atom_Å": 0.27, "wavenumbers_cm-1": "109i 66 99 112 137 143 158 205 231 235 257 273 281 327 353 389 412 439 478 512 553 575 596 693 800 896 931 981 1016 1020 1041 1069 1144 1162 1271 1363 1368 1371 1413 1415 1426 1485 1653 1875 2743 2924 2928 2968 3009 3036 3042", "structure_Å": "Al1 0.00 0.00 2.02; C2 0.76 -4.25 2.62; H3 0.28 -5.16 3.01; H4 1.66 -4.61 2.06; H5 1.16 -3.65 3.45; C6 -0.25 -3.41 1.83; O7 0.50 -2.21 1.36; C8 -1.34 -3.01 2.78; H9 -1.07 -2.90 3.83; C10 -2.61 -2.78 2.42; C11 -3.73 -2.33 3.28; H12 -3.41 -2.23 4.32; H13 -4.57 -3.05 3.23; H14 -4.12 -1.36 2.93; O15 -2.92 -2.94 1.07; H16 -1.48 0.81 1.91; H17 0.51 -0.18 3.51; Sc(s) -1.45 1.06 -0.13; Al(s) 1.46 1.04 0.00; Al(s) -0.10 -1.41 -0.25; Sc(s) 1.33 -3.88 0.00; Al(s) -1.46 -4.10 0.05; Sc(s) -4.40 -3.96 -0.15; Al(s) -2.94 -1.36 -0.16"}}, "notes": ["In RPBE the reactant lies above the free molecule at this structure, so that method's rates here mean little.", "No barrier was sought between the gas and its adsorbed state."], "run_times": ["a search for a fragment's poses with the learned potential PET-MAD (81 atoms): 1,120 s on 16 vCPUs (Intel Xeon).", "a search for a step's saddles with the learned potential PET-MAD (81 atoms): 1,513 s on 16 vCPUs (Intel Xeon).", "rev-vdW-DF2 search for a saddle and its ends in our DFT code, with the learned potential PET-MAD choosing the steps (81 atoms): 346 s on 16 vCPUs (AMD EPYC).", "rev-vdW-DF2 relaxation of a slab in our DFT code (64 atoms): 17 s on 16 vCPUs (AMD EPYC).", "rev-vdW-DF2 single point on a slab in our DFT code, with a search for lower electronic states, 3 runs (64 to 81 atoms): 14 to 142 s each on 16 vCPUs (AMD EPYC).", "r²SCAN+rVV10 single point on a slab in our DFT code, with a search for lower electronic states, 2 runs (64 to 81 atoms): 59 to 226 s each on 16 vCPUs (AMD EPYC, Intel Xeon).", "optB88-vdW single point on a slab in our DFT code, with a search for lower electronic states, 2 runs (64 to 81 atoms): 23 to 67 s each on 16 vCPUs (AMD EPYC).", "RPBE single point on a slab in our DFT code, with a search for lower electronic states, 2 runs (64 to 81 atoms): 12 to 23 s each on 16 vCPUs (AMD EPYC).", "searches for saddles and their ends with a learned potential, and not DFT (81 atoms): 32 s on one shared H100.", "rev-vdW-DF2 force constants of an adsorbate by finite differences in our DFT code, 3 runs (81 atoms): 338 to 493 s each on 16 vCPUs (AMD EPYC, Intel Xeon)."]}